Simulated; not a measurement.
{"formula": "Ca9CdO10", "space_group": "C2/m", "property": "electric field gradients and quadrupole couplings", "method": {"name": "r²SCAN", "program": "dft", "known_error": "In our tests on 74 crystals, 83 quadrupole couplings of various elements lay typically 10% from the measured ones, and within 25% four times in five, though small ones can be far off."}, "notes": ["The gradients are for atoms at rest. Vzz is the tensor's principal value of largest size. A coupling is the size of eQVzz/h, for the isotope's tabulated quadrupole moment Q (Stone, IAEA, INDC(NDS)-0833, 2021). A site's number counts its element's sites in the structure's order.", "The remaining notes are on the crystal's structure and ground state.", "The gap in r²SCAN is typically 20 to 30% too narrow, by our tests."], "caution": "Some of these results are doubtful; see the notes after them.", "structure": {"cell": {"a": 5.859, "b": 16.909, "c": 5.859, "beta": 109.48}, "sites": [["Ca", "2a", 0, 0, 0], ["Ca", "4g", 0, 0.2006, 0], ["Ca", "4g", 0, 0.4008, 0], ["Ca", "4h", 0, 0.0994, 0.5], ["Ca", "4h", 0, 0.301, 0.5], ["Cd", "2d", 0, 0.5, 0.5], ["O", "4i", 0.2477, 0, 0.7522], ["O", "8j", 0.2481, 0.1006, 0.248], ["O", "8j", 0.2501, 0.1998, 0.75]], "relaxed_in": "r²SCAN", "starting_structure": "a guess, made by putting other elements into another crystal's structure, and relaxing or resizing it with learned potentials"}, "values": {"sites": {"Ca1": {"Vzz_1e21_V_per_m2": 0.2, "asymmetry": 0.21, "isotope": "43Ca", "quadrupole_coupling_size_MHz": 0.197, "highest_NQR_line_MHz": 0.042}, "Ca2": {"Vzz_1e21_V_per_m2": -0.166, "asymmetry": 0.3, "isotope": "43Ca", "quadrupole_coupling_size_MHz": 0.164, "highest_NQR_line_MHz": 0.035}, "Ca3": {"Vzz_1e21_V_per_m2": 0.075, "asymmetry": 0.99, "isotope": "43Ca", "quadrupole_coupling_size_MHz": 0.074, "highest_NQR_line_MHz": 0.014}, "Ca4": {"Vzz_1e21_V_per_m2": 0.097, "asymmetry": 0.38, "isotope": "43Ca", "quadrupole_coupling_size_MHz": 0.096, "highest_NQR_line_MHz": 0.02}, "Ca5": {"Vzz_1e21_V_per_m2": -0.11, "asymmetry": 0.16, "isotope": "43Ca", "quadrupole_coupling_size_MHz": 0.109, "highest_NQR_line_MHz": 0.023}, "Cd": {"Vzz_1e21_V_per_m2": 0.38, "asymmetry": 0.3}, "O1": {"Vzz_1e21_V_per_m2": 3.3, "asymmetry": 0.02, "Vzz_axis": "along its bonds to Ca and Cd", "isotope": "17O", "quadrupole_coupling_size_MHz": 2.04, "highest_NQR_line_MHz": 0.613}, "O2": {"Vzz_1e21_V_per_m2": 3.37, "asymmetry": 0.03, "Vzz_axis": "along its bonds to Ca and Cd", "isotope": "17O", "quadrupole_coupling_size_MHz": 2.08, "highest_NQR_line_MHz": 0.625}, "O3": {"Vzz_1e21_V_per_m2": 0.086, "asymmetry": 0.4, "Vzz_axis": "towards a neighbouring Ca", "isotope": "17O", "quadrupole_coupling_size_MHz": 0.053, "highest_NQR_line_MHz": 0.016}}}, "ground_state": {"method": "r²SCAN", "program": "dft", "energy_above_hull_meV_per_atom": 0, "magnetic_order": "none"}, "notes_on_the_results": {"notes": ["By Löwdin's projections, O1's p orbital along the axis of Vzz holds 1.67 electrons, and the two across it 1.72 each on average; O2's p orbital along the axis of Vzz holds 1.67 electrons, and the two across it 1.72 each on average; O3's p orbital along the axis of Vzz holds 1.69 electrons, and the two across it 1.69 each on average. These counts move charge from anions to cations, so they compare only between sites with like neighbours, and to about 0.03 electron. In our tests an imbalance of under 0.2 electron followed the gradient poorly.", "Where the asymmetry is near 1, Vzz's sign and axis say little."]}, "run_times": {"this_property": ["r²SCAN single point with electric field gradients (20 atoms, 162 k-points): 12 s on 16 vCPUs (Intel Xeon).", "r²SCAN single point (20 atoms, 162 k-points): 15 s on 16 vCPUs (Intel Xeon).", "Together these used 7.2 vCPU-minutes."]}}